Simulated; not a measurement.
{"formula": "Ba5GaBr5", "space_group": "C2/m", "property": "band gap", "method": {"name": "HSE06, without phonons or spin–orbit coupling", "program": "dft", "known_error": "In our tests HSE06 closed several narrow gaps, of up to 0.3 eV, and an optical one of 0.75 eV. A zero can also be false where the real crystal has a lower symmetry."}, "notes": ["The calculation keeps the crystal's symmetry, so it could miss a gap that needs orbitals or charges to order, or atoms to pair."], "values": {"band_gap_eV": 0.0}, "structure": {"cell": {"a": 15.079, "b": 6.621, "c": 9.544, "beta": 108.67}, "sites": [["Ba", "2a", 0, 0, 0], ["Ba", "4i", 0.3434, 0, 0.6787], ["Ba", "4i", 0.3437, 0, 0.1642], ["Ga", "2b", 0, 0.5, 0], ["Br", "2d", 0, 0.5, 0.5], ["Br", "4i", 0.1725, 0, 0.8342], ["Br", "4i", 0.1787, 0, 0.3392]], "relaxed_in": "r²SCAN+rVV10", "starting_structure": "a calculated one from the Alexandria database"}, "ground_state": {"method": "r²SCAN+rVV10", "program": "dft", "energy_above_hull_meV_per_atom": 45, "band_gap_eV": 0.0, "magnetic_order": "none"}, "notes_on_the_results": {"notes": ["The valence and conduction bands overlap, by at least 0.15 eV."]}, "run_times": {"this_property": ["HSE06 single point with band energies (11 atoms, 36 k-points, bands at 4 k-points): 25 s on 32 vCPUs (Intel Xeon)."]}}